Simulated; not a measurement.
{"formula": "SrHI3O9", "space_group": "P2_1/c", "property": "the band gap in LAK, TASK, mTASK or HLE17, semilocal stand-ins for a hybrid", "method": {"name": "a meta-GGA made for gaps, starting from the crystal as relaxed in r²SCAN", "program": "VASP 6.6.1", "settings": {"functional": "TASK"}, "run_in": "TASK", "in_general": "Each meta-GGA is self-consistent on the ground state's structure and magnetic order, without spin–orbit coupling. Against measured gaps, our mean signed errors for s–p semiconductors and for insulators over 4.5 eV were: TASK +0.1 and −0.5 eV, mTASK +0.4 and +0.5, LAK −0.2 and −2.4, HLE17 −0.3 and −1.7, and r²SCAN −0.6 and −2.5. All were low for oxides with empty d shells, and TASK averaged −0.7 in oxides and fluorides. VASP gives the levels, and our own scripts find the band edges. Any check in GPAW calls Libxc through a wrapper of our own for LAK and HLE17, and makes some of its PAW files afresh."}, "structure": {"cell": {"a": 7.085, "b": 16.1, "c": 7.385, "beta": 93.13}, "sites": [["Sr", "4e", 0.2401, 0.0437, 0.376], ["H", "4e", 0.0545, 0.63, 0.8138], ["I", "4e", 0.1515, 0.2307, 0.0324], ["I", "4e", 0.2667, 0.5256, 0.3772], ["I", "4e", 0.3814, 0.6859, 0.8641], ["O", "4e", 0.1147, 0.5144, 0.1736], ["O", "4e", 0.1401, 0.1849, 0.259], ["O", "4e", 0.1528, 0.1628, 0.6152], ["O", "4e", 0.1764, 0.0547, 0.0191], ["O", "4e", 0.1785, 0.6114, 0.769], ["O", "4e", 0.2198, 0.7455, 0.4695], ["O", "4e", 0.4094, 0.2213, 0.0129], ["O", "4e", 0.4459, 0.615, 0.0454], ["O", "4e", 0.478, 0.0245, 0.8011]], "relaxed_in": "r²SCAN", "starting_structure": "a calculated one from the Open Quantum Materials Database"}, "values": {"band_gap_in_TASK_in_eV": 4.24, "excess_of_the_least_direct_gap_over_the_band_gap_in_TASK_in_eV": 0}, "notes_on_the_results": {"notes": ["Band gap in TASK, by VASP, on the structure that r²SCAN gave: 4.24 eV, direct, at the zone-boundary point k = (0.5, 0, 0). Here k is in the reciprocal axes of the conventional cell.", "Band gap in r²SCAN itself, by our DFT code in the ground state: 3.70 eV, direct, at the zone-boundary point k = (0.5, 0, 0)."]}, "run_times": {"this_calculation": ["VASP, TASK ground state and band-edge search (56 atoms, 12 k-points): 44 min on 16 vCPUs (AMD EPYC)."]}}